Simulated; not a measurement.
{"formula": "NaY2OsO6", "space_group": "P2_1/c", "property": "infrared spectrum", "method": {"name": "PBEsol+U (U = 2.5 eV on Os), from the harmonic vibrations at Γ and the Born charges", "program": "dft", "known_error": "In our tests of r²SCAN on 200 measured infrared and Raman lines of 41 crystals, half of the frequencies were within 1.6% and nine in ten within 7%, soft ones worst, but no intensity was compared with a measurement; none of those tests was in PBEsol+U."}, "notes": ["By symmetry, the optical modes are 12Ag + 12Bg, seen in Raman spectra alone; and 17Au + 16Bu, seen in infrared spectra alone.", "The lines are at their harmonic, transverse frequencies. Stability away from Γ wasn't calculated. Only some are described one by one, mostly the strongest. Intensities are areas, averaged over directions and for a mole of the formula as it's written. A relative one has the largest as 100, and is null where symmetry forbids the line. Brackets give the direction of the field that is absorbed. Only the main shares of the kinetic energy are given.", "The values leave out spin–orbit coupling.", "The remaining notes are on the crystal's structure and ground state.", "With spin–orbit coupling a gap in r²SCAN is usually too narrow, so it needn't be nearer the real one than the gap without.", "The magnetic orders were compared without spin–orbit coupling, which is strong on Os, and can change which is lowest.", "r²SCAN can choose the wrong magnetic order, or give one to a crystal that really has none."], "caution": "Some of these results are doubtful; see the notes after them.", "structure": {"cell": {"a": 5.386, "b": 5.781, "c": 9.412, "beta": 123.14}, "sites": [["Na", "2a", 0, 0, 0], ["Y", "4e", 0.2159, 0.0712, 0.7414], ["Os", "2d", 0.5, 0, 0.5], ["O", "4e", 0.1468, 0.1736, 0.4448], ["O", "4e", 0.2523, 0.7179, 0.4146], ["O", "4e", 0.4128, 0.0705, 0.2723]], "relaxed_in": "r²SCAN", "starting_structure": "a calculated one from the Open Quantum Materials Database"}, "values": {"infrared_active_lines": 33, "strongest_line_cm-1": 410, "its_intensity_km_per_mol": 1109, "total_intensity_km_per_mol": 8594, "highest_polar_longitudinal_frequency_cm-1": 700, "lines": [{"frequency_cm-1": 64, "symmetry": "Au (∥ b)", "relative_intensity": 2, "raman_active": false, "kinetic_energy": "Os 44%, Y 28%, O 27%", "motion": "shifts OsO₆ groups"}, {"frequency_cm-1": 307, "symmetry": "Bu (⊥ b)", "relative_intensity": 41, "raman_active": false, "kinetic_energy": "O 74%", "motion": "bends OsO₆ groups"}, {"frequency_cm-1": 384, "symmetry": "Bu (⊥ b)", "relative_intensity": 46, "raman_active": false, "kinetic_energy": "O 88%", "motion": "bends OsO₆ groups"}, {"frequency_cm-1": 410, "symmetry": "Bu (⊥ b)", "relative_intensity": 100, "raman_active": false, "kinetic_energy": "O 84%", "motion": "bends OsO₆ groups"}, {"frequency_cm-1": 440, "symmetry": "Au (∥ b)", "relative_intensity": 31, "raman_active": false, "kinetic_energy": "O 92%", "motion": "bends OsO₆ groups"}, {"frequency_cm-1": 454, "symmetry": "Au (∥ b)", "relative_intensity": 65, "raman_active": false, "kinetic_energy": "O 93%", "motion": "bends OsO₆ groups"}, {"frequency_cm-1": 537, "symmetry": "Bu (⊥ b)", "relative_intensity": 95, "raman_active": false, "kinetic_energy": "O 92%", "motion": "stretches Os–O antisymmetrically"}, {"frequency_cm-1": 538, "symmetry": "Au (∥ b)", "relative_intensity": 76, "raman_active": false, "kinetic_energy": "O 92%", "motion": "stretches Os–O antisymmetrically"}, {"frequency_cm-1": 605, "symmetry": "Bu (⊥ b)", "relative_intensity": 58, "raman_active": false, "kinetic_energy": "O 89%", "motion": "stretches Os–O antisymmetrically"}, {"frequency_cm-1": 709, "symmetry": "Ag", "relative_intensity": null, "raman_active": true, "kinetic_energy": "O 100%", "motion": "stretches Os–O symmetrically"}], "all_absorbing_lines_cm-1": [64, 92, 116, 131, 134, 167, 168, 183, 186, 199, 205, 227, 266, 282, 283, 307, 307, 312, 317, 318, 350, 376, 384, 410, 440, 454, 513, 537, 538, 557, 593, 605, 630], "their_relative_intensities": [2, 20, 2, 1, 29, 1, 6, 6, 26, 7, 15, 3, 18, 13, 1, 1, 41, 25, 13, 2, 14, 1, 46, 100, 31, 65, 13, 95, 76, 23, 22, 58, 2]}, "ground_state": {"method": "r²SCAN", "program": "dft", "energy_above_hull_meV_per_atom": 14, "magnetic_order": "antiferromagnetic"}, "notes_on_the_results": {"notes": ["Perturbation theory here doesn't take r²SCAN with spin, so the crystal was relaxed again in PBEsol+U, with a U of 2.5 eV on Os. These results are for that crystal, and the structure that is given is the one from which it began. The new cell is 0.8% smaller, and its gap on the k-mesh is 1.53 eV.", "The second strongest line, at 537 cm⁻¹, is 95% as strong as the strongest, so a small error could make them change places.", "The Born charges, as means over directions and each element's atoms, are 1.19 for Na, 3.92 for Y, 5.08 for Os and −2.35 for O.", "The remaining notes are on the crystal's structure and ground state.", "Without a U, the gap in r²SCAN of a compound with moments on an open d shell can be several times too narrow."]}, "run_times": {"this_property": ["PBEsol+U single point (20 atoms, 36 k-points, spin-polarised): 33 s on 4 vCPUs (Intel Xeon).", "PBEsol+U single point (20 atoms, 160 k-points, spin-polarised): 40 s on 16 vCPUs (AMD EPYC).", "PBEsol+U relaxation (20 atoms, 36 k-points, spin-polarised, 7 steps): 60 s on 16 vCPUs (AMD EPYC).", "PBEsol+U single point with band energies, 2 runs (20 atoms, 160 k-points, spin-polarised): 50 s (bands at 75 k-points) and 79 s (bands at 159 k-points) on 16 vCPUs (Intel Xeon).", "PBEsol+U DFPT Γ-point phonons, permittivity and Born charges with their ground state (20 atoms, 75 k-points, 144-point k-mesh for the field's response in a reduced basis, spin-polarised): 50 min on 16 vCPUs (AMD EPYC).", "Together these used 14 vCPU-hours."]}}